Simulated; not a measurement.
{"formula": "K2SiS4", "space_group": "C2/m", "property": "spin–orbit splittings at the band edges", "method": {"name": "r²SCAN with spin–orbit coupling", "program": "dft", "known_error": "In our tests on 11 semiconductors with no atom heavier than tellurium, r²SCAN's split-off energies were typically 5% under the measured ones (in Carrier and Wei, arXiv:cond-mat/0403409), while its gaps are usually too narrow, and its spin splittings have had only one test against measurement (Sakano et al., arXiv:1205.3005)."}, "notes": ["The bands, and so the gap, were made self-consistent with spin–orbit coupling, with no atom moved.", "The crystal has an inversion, which with time reversal keeps every level twofold, so no band's spins are split.", "Coordinates of k are in the reciprocal axes of the conventional cell.", "The remaining notes are on the crystal's structure and ground state.", "The gap in r²SCAN+rVV10 is typically 20 to 30% too narrow, by our tests."], "values": {"r²SCAN_gap_without_the_coupling_eV": 2.67, "r²SCAN_gap_with_the_coupling_eV": 2.67, "valence_top_at": "Γ", "conduction_bottom_at": "zone-boundary point k = (1, 0, −0.5)", "valence_spin_splitting_meV": 0, "valence_spin_splitting_coefficient_α_eV_Å": 0, "conduction_spin_splitting_meV": 0, "conduction_spin_splitting_coefficient_α_eV_Å": 0}, "structure": {"cell": {"a": 13.649, "b": 6.936, "c": 9.084, "beta": 122.44}, "sites": [["K", "4i", 0.089, 0, 0.3506], ["K", "4i", 0.3413, 0, 0.2079], ["Si", "4i", 0.3383, 0, 0.7856], ["S", "4i", 0.1749, 0, 0.7475], ["S", "4i", 0.3741, 0, 0.5928], ["S", "8j", 0.0879, 0.2522, 0.0401]], "relaxed_in": "r²SCAN+rVV10", "starting_structure": "a guess, made by putting other elements into another crystal's structure, and relaxing or resizing it with learned potentials"}, "ground_state": {"method": "r²SCAN+rVV10", "program": "dft", "energy_above_hull_meV_per_atom": 2, "magnetic_order": "none"}, "notes_on_the_results": {"notes": ["Without the coupling, neither edge is a threefold level that lies clear of the other bands, so no split-off energy is given."]}, "run_times": {"this_property": ["r²SCAN single point, 2 runs (14 atoms): 9 s (30 k-points) and 18 s (108 k-points) on 4 vCPUs (Intel Xeon).", "r²SCAN single point with band energies (14 atoms, 30 k-points, bands at 73 k-points): 6 s on 16 vCPUs (Intel Xeon).", "r²SCAN single point with band energies (14 atoms, 30 k-points, bands at 23 k-points): 14 s on 4 vCPUs (Intel Xeon).", "r²SCAN+SOC single point with band energies (14 atoms, 30 k-points, with a search for the band edges over many further k-points): 18 s on 16 vCPUs (Intel Xeon).", "Together these used 9.1 vCPU-minutes."]}}